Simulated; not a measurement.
{"case": "Be in place of Al or In at the interface of In₀.₅Al₀.₅As on InP(001)", "method": "The results below are calculated by density functional theory, and not measured. Each follows the name of its functional. The learned potential PET-MAD relaxed 101 starting structures. From its lowest and displacements of the best, r²SCAN in our DFT code (PAW, 500 eV, Gaussian smearing of 0.1 eV) relaxed 22 to 0.02 eV/Å on a shifted 3×3 k-mesh, and gave the listed sites' values on 7×7. The cell keeps the clean superlattice's size. HSE06, also in our DFT code, ran on the whole cell at r²SCAN's structures. Its value is its difference from r²SCAN on 2×2, added to r²SCAN's. Taking that on 2×2 with another shift instead moves the energies and shifts that are given by up to 0.01 eV. For 1 of HSE06's sites our DFT code warned that a state with a gap or unpaired electrons might lie lower, which wasn't pursued. Band edges are the bulk crystal's in the same functional, placed in the cell by the potential at its atoms. For the lower density, only each region's lowest site, and any undistorted rival of a distorted one, were relaxed again by r²SCAN in a wider cell, with spin where they had it and values on 4×4. The meshes leave a change of under about 0.03 eV between the densities unresolved. A site has spin only where a moment is given. Nothing has spin–orbit coupling.", "check_against_measurements": "Eight partition energies, of B, P and As between Si or Ge and SiGe and of Be and Zn at junctions on GaAs and InP, were compared with values worked out from measured concentrations, after scaling to the measured alloy where that differed. r²SCAN had the preferred side right in all eight and missed them by 0.05 eV (root mean square), and HSE06 by 0.07 eV, against 0.12 eV for guessing no preference. Arsenic was tested only against Ge, and the values on Si are means over two ordered alloys, of which that with 25% Ge gave P no preference. No measurement tested the segregation energies to the interface itself, the shifts, the offsets, any interstitial, any other dopant or host, or any other sort of junction.", "numerical_checks": "In 13 cases at such junctions, r²SCAN single points in VASP came within 0.02 eV of our DFT code's for one segregation energy each and any shift, and a finer k-mesh moved those by up to 0.02 eV. A longer search found no lower site for that energy. In eight more, with Li, Na, Cu, Br, Tl, Pb, Sc and Cd, r²SCAN in VASP came within 0.03 eV.", "limits": "This is one ordered interface at 0 K, with one dopant atom in each cell. It has no steps, dislocations, vacancies, clusters or second phases, which can dominate a real sample, and nothing tests whether so much of the dopant would dissolve.", "interface": "Calculated figures here are r²SCAN's, unless another method is named. The cell is a coherent (001) superlattice of 28 Å of InP and 31 Å of In₀.₅Al₀.₅As, in the zinc-blende structure, at r²SCAN's lattice constant of InP (a = 5.907 Å). The In₀.₅Al₀.₅As is stretched by 0.4% in the plane. The In₀.₅Al₀.₅As is an ordered stand-in for the random alloy, in which every As has two In and two Al neighbours. Its cations have the CuAu order, along an axis in the interface's plane. At both interfaces the InP ends in In, which bonds to As. The atoms and the period were relaxed in r²SCAN from the ideal lattice's sites. No intermixed or stepped interface was tried, and there are no dislocations.", "definitions": "The segregation energy is that of the cell with Be on the lowest site found at the interface, less that with it on the lowest found in one side's interior, both in place of Al or In. It is negative where the dopant prefers the interface, which reaches from about 4.0 Å under the boundary to 3.0 Å over it. The boundary is the height at which InP, below, meets In₀.₅Al₀.₅As. The energies in sites count from that lowest site at the interface. Every cell is neutral and has one dopant, so in an interior too the dopants form a sheet. Its carriers can pass to the other side, 1 to 2 nm away, so that reference isn't a bulk crystal's at a set Fermi level. The shift is the rise that the dopant gives to the bands of In₀.₅Al₀.₅As against those of InP, from the electrostatic potential at each side's deep atoms, followed along its slope to the boundary. Only one of the cell's two interfaces is doped. An offset is the edge of In₀.₅Al₀.₅As less that of InP. Sites that replace different atoms are compared at the chemical potentials that the crystals InP, InAs and AlAs set. It wasn't tried in place of P or As or as an interstitial, where it may lie lower.", "dopant_density_in_1e14_per_cm2": 1.43, "segregation_energy_eV": {"from the interior of InP": {"r2SCAN": -0.12, "HSE06": -0.18}, "from the interior of In₀.₅Al₀.₅As": {"r2SCAN": -0.03, "HSE06": -0.03}}, "band_offset_shift_eV": {"r2SCAN": null, "HSE06": null}, "lowest_site_at_the_interface": {"relaxed_in": "r2SCAN", "place": "the second atomic layer of In₀.₅Al₀.₅As", "sort": "in place of Al", "height_over_the_boundary_A": 2.3, "neighbours": "4 As at 2.30 to 2.32 Å", "replaces_atom": 83}, "partition_energy_eV": {"inside In₀.₅Al₀.₅As less inside InP": {"r2SCAN": -0.09, "HSE06": -0.15}}, "band_offsets_eV": {"r2SCAN": {"clean": {"valence": 0.15, "conduction": 0.27}}, "HSE06": {"clean": {"valence": 0.19, "conduction": 0.25}}}, "at_a_lower_density_in_r2SCAN": {"dopant_density_in_1e14_per_cm2": 0.72, "segregation_energy_eV": {"from the interior of InP": -0.04, "from the interior of In₀.₅Al₀.₅As": -0.04}, "band_offset_shift_eV": null, "neighbours_at_the_interface": "4 As at 2.30 to 2.32 Å"}, "sites": [{"relaxed_in": "r2SCAN", "place": "the interior of InP", "sort": "in place of In", "height_over_the_boundary_A": -15.6, "neighbours": "4 P at 2.27 Å", "replaces_atom": 33, "counts_as_the_interface": false, "energy_eV": {"r2SCAN": 0.12, "HSE06": 0.18}}, {"relaxed_in": "r2SCAN", "place": "the seventh atomic layer of InP", "sort": "in place of In", "height_over_the_boundary_A": -9.7, "neighbours": "4 P at 2.27 Å", "replaces_atom": 49, "counts_as_the_interface": false, "energy_eV": {"r2SCAN": 0.11}}, {"relaxed_in": "r2SCAN", "place": "the third atomic layer of InP", "sort": "in place of In", "height_over_the_boundary_A": -3.8, "neighbours": "4 P at 2.27 Å", "replaces_atom": 65, "counts_as_the_interface": true, "energy_eV": {"r2SCAN": 0.06}, "band_offset_shift_eV": {"r2SCAN": null}}, {"relaxed_in": "r2SCAN", "place": "the first atomic layer of InP", "sort": "in place of In", "height_over_the_boundary_A": -0.8, "neighbours": "2 P at 2.25 Å and 2 As at 2.34 Å", "replaces_atom": 73, "counts_as_the_interface": true, "energy_eV": {"r2SCAN": 0.02, "HSE06": 0.06}, "band_offset_shift_eV": {"r2SCAN": null, "HSE06": null}}, {"relaxed_in": "r2SCAN", "place": "the first atomic layer of InP", "sort": "in place of In", "height_over_the_boundary_A": -0.8, "neighbours": "2 P at 2.26 Å and 2 As at 2.35 Å", "replaces_atom": 75, "counts_as_the_interface": true, "energy_eV": {"r2SCAN": 0.1}, "band_offset_shift_eV": {"r2SCAN": null}}, {"relaxed_in": "r2SCAN", "place": "the second atomic layer of In₀.₅Al₀.₅As", "sort": "in place of Al", "height_over_the_boundary_A": 2.3, "neighbours": "4 As at 2.30 to 2.32 Å", "replaces_atom": 83, "counts_as_the_interface": true, "energy_eV": {"r2SCAN": 0.0, "HSE06": 0.0}, "band_offset_shift_eV": {"r2SCAN": null, "HSE06": null}}, {"relaxed_in": "r2SCAN", "place": "the interior of In₀.₅Al₀.₅As", "sort": "in place of Al", "height_over_the_boundary_A": 14.0, "neighbours": "4 As at 2.32 to 2.33 Å", "replaces_atom": 115, "counts_as_the_interface": false, "energy_eV": {"r2SCAN": 0.03, "HSE06": 0.03}}, {"relaxed_in": "r2SCAN", "place": "the interior of In₀.₅Al₀.₅As", "sort": "in place of In", "height_over_the_boundary_A": 14.0, "neighbours": "4 As at 2.34 to 2.35 Å", "replaces_atom": 113, "counts_as_the_interface": false, "energy_eV": {"r2SCAN": 0.12}}], "change_in_an_electrons_potential_energy": {"about": "In r²SCAN, with the dopant on that lowest site: the median over the other atoms in slices of 4 Å, against the deep atoms of InP.", "height_over_the_boundary_A": [-26, -22, -19, -14, -10, -6, -2, 2, 6, 10, 14, 18, 22, 26, 29], "eV": [-0.04, -0.03, -0.02, 0.0, 0.03, 0.06, 0.12, 0.22, 0.15, 0.02, -0.03, -0.05, -0.05, -0.05, -0.05]}, "why_null": ["For r²SCAN's shift, HSE06's shift, the lower density's shift and a shift in sites: the doped cell has a partly filled band or bent bands, so that the shift depends on where it's read."], "structures": {"about": "Cartesian positions in Å, both relaxed in r²SCAN. The doped one has the lowest site at the interface, and began from PET-MAD's relaxed structure. Atoms count from 1.", "cell": [[8.3534, 0.0, 0.0], [0.0, 8.3534, 0.0], [0.0, 0.0, 59.0332]], "boundary_z": 28.12, "clean": ["In 0.000 0.000 0.766", "In 4.176 4.177 0.767", "In 4.176 0.000 0.718", "In 0.000 4.177 0.719", "P 2.099 0.019 2.221", "P 6.276 4.196 2.221", "P 6.253 -0.020 2.221", "P 2.077 4.157 2.221", "In 2.088 2.088 3.719", "In 6.265 6.265 3.718", "In 2.088 6.265 3.680", "In 6.264 2.088 3.680", "P 4.185 2.090 5.176", "P 0.009 6.267 5.176", "P 4.167 6.262 5.176", "P -0.010 2.085 5.176", "In 0.000 -0.001 6.655", "In 4.176 4.176 6.655", "In 4.176 -0.001 6.650", "In 0.000 4.176 6.650", "P 2.089 0.001 8.129", "P 6.266 4.178 8.129", "P 6.264 -0.003 8.129", "P 2.087 4.174 8.129", "In 2.088 2.087 9.608", "In 6.265 6.264 9.608", "In 2.088 6.264 9.604", "In 6.265 2.088 9.604", "P 4.177 2.088 11.083", "P 0.001 6.264 11.083", "P 4.176 6.264 11.083", "P -0.001 2.087 11.083", "In 0.000 -0.001 12.560", "In 4.176 4.176 12.560", "In 4.176 -0.001 12.559", "In 0.000 4.176 12.560", "P 2.088 -0.001 14.036", "P 6.265 4.176 14.036", "P 6.265 -0.001 14.036", "P 2.088 4.176 14.036", "In 2.088 2.087 15.513", "In 6.265 6.264 15.513", "In 2.088 6.264 15.513", "In 6.265 2.087 15.513", "P 4.176 2.086 16.990", "P -0.001 6.263 16.990", "P 4.177 6.265 16.990", "P 0.000 2.088 16.990", "In 0.000 -0.001 18.464", "In 4.176 4.176 18.464", "In 4.176 -0.001 18.468", "In 0.000 4.176 18.468", "P 2.086 -0.002 19.943", "P 6.263 4.175 19.943", "P 6.267 0.000 19.943", "P 2.090 4.177 19.943", "In 2.088 2.088 21.418", "In 6.264 6.264 21.417", "In 2.088 6.264 21.422", "In 6.265 2.088 21.422", "P 4.174 2.079 22.897", "P -0.003 6.255 22.897", "P 4.179 6.274 22.897", "P 0.002 2.097 22.897", "In -0.001 0.000 24.354", "In 4.176 4.176 24.354", "In 4.176 0.000 24.392", "In -0.001 4.176 24.392", "P 2.068 -0.012 25.852", "P 6.245 4.165 25.852", "P 6.284 0.011 25.852", "P 2.107 4.188 25.852", "In 2.088 2.088 27.306", "In 6.265 6.265 27.306", "In 2.088 6.265 27.354", "In 6.265 2.089 27.354", "As 4.153 1.977 28.913", "As -0.024 6.154 28.913", "As 4.200 6.378 28.913", "As 0.023 2.201 28.913", "In -0.002 0.001 30.344", "In 4.175 4.177 30.344", "Al 4.175 0.001 30.388", "Al -0.001 4.178 30.387", "As 2.166 -0.110 31.831", "As 6.343 4.067 31.831", "As 6.185 0.112 31.831", "As 2.008 4.288 31.831", "In 2.087 2.089 33.275", "In 6.264 6.266 33.275", "Al 2.087 6.266 33.315", "Al 6.264 2.090 33.315", "As 4.255 1.998 34.761", "As 0.078 6.175 34.761", "As 4.096 6.358 34.762", "As -0.080 2.182 34.761", "In -0.001 0.002 36.224", "In 4.175 4.178 36.224", "Al 4.176 0.001 36.229", "Al -0.001 4.178 36.229", "As 2.175 -0.090 37.692", "As 6.352 4.086 37.692", "As 6.176 0.093 37.692", "As 1.999 4.270 37.692", "In 2.087 2.089 39.155", "In 6.264 6.266 39.155", "Al 2.087 6.266 39.159", "Al 6.264 2.089 39.159", "As 4.264 2.000 40.622", "As 0.087 6.177 40.622", "As 4.087 6.356 40.622", "As -0.089 2.179 40.622", "In -0.001 0.001 42.087", "In 4.175 4.178 42.088", "Al 4.176 0.002 42.088", "Al -0.001 4.178 42.088", "As 2.177 -0.088 43.553", "As 6.353 4.088 43.553", "As 6.175 0.091 43.553", "As 1.998 4.267 43.553", "In 2.087 2.090 45.018", "In 6.264 6.266 45.018", "Al 2.087 6.266 45.018", "Al 6.264 2.089 45.018", "As 4.265 2.001 46.483", "As 0.089 6.177 46.483", "As 4.086 6.354 46.484", "As -0.090 2.177 46.484", "In -0.001 0.000 47.951", "In 4.176 4.177 47.951", "Al 4.176 0.001 47.947", "Al -0.001 4.177 47.947", "As 2.179 -0.087 49.414", "As 6.356 4.089 49.414", "As 6.173 0.089 49.414", "As 1.996 4.266 49.414", "In 2.088 2.089 50.882", "In 6.264 6.266 50.881", "Al 2.088 6.266 50.877", "Al 6.264 2.089 50.877", "As 4.268 2.009 52.344", "As 0.091 6.186 52.344", "As 4.085 6.345 52.344", "As -0.092 2.168 52.344", "In 0.000 0.000 53.831", "In 4.176 4.177 53.831", "Al 4.176 0.000 53.791", "Al -0.001 4.177 53.791", "As 2.198 -0.079 55.275", "As 6.375 4.098 55.275", "As 6.154 0.079 55.275", "As 1.977 4.256 55.275", "In 2.088 2.089 56.762", "In 6.265 6.265 56.762", "Al 2.088 6.265 56.719", "Al 6.265 2.088 56.719", "As 4.288 2.112 58.193", "As 0.112 6.289 58.193", "As 4.064 6.241 58.193", "As -0.112 2.065 58.193"], "doped": ["In -0.011 -0.030 0.776", "In 4.166 4.146 0.776", "In 4.166 -0.030 0.728", "In -0.011 4.146 0.728", "P 2.089 -0.011 2.233", "P 6.265 4.166 2.233", "P 6.243 -0.050 2.233", "P 2.066 4.127 2.233", "In 2.077 2.058 3.735", "In 6.254 6.235 3.735", "In 2.077 6.235 3.697", "In 6.254 2.058 3.697", "P 4.175 2.060 5.196", "P -0.002 6.237 5.196", "P 4.156 6.232 5.196", "P -0.020 2.055 5.196", "In -0.011 -0.031 6.680", "In 4.165 4.146 6.680", "In 4.165 -0.031 6.675", "In -0.011 4.146 6.675", "P 2.078 -0.029 8.157", "P 6.255 4.148 8.157", "P 6.252 -0.033 8.157", "P 2.076 4.144 8.157", "In 2.077 2.058 9.641", "In 6.254 6.234 9.641", "In 2.077 6.234 9.637", "In 6.254 2.058 9.637", "P 4.166 2.058 11.118", "P -0.011 6.234 11.119", "P 4.164 6.234 11.118", "P -0.012 2.058 11.118", "In -0.011 -0.030 12.600", "In 4.165 4.146 12.600", "In 4.165 -0.030 12.599", "In -0.011 4.146 12.601", "P 2.077 -0.030 14.079", "P 6.253 4.146 14.080", "P 6.253 -0.030 14.079", "P 2.077 4.146 14.080", "In 2.078 2.057 15.562", "In 6.253 6.235 15.561", "In 2.077 6.235 15.561", "In 6.253 2.057 15.562", "P 4.165 2.056 17.042", "P -0.011 6.236 17.039", "P 4.165 6.237 17.041", "P -0.011 2.059 17.039", "In -0.011 -0.029 18.521", "In 4.165 4.147 18.521", "In 4.165 -0.031 18.529", "In -0.011 4.148 18.521", "P 2.073 -0.030 20.004", "P 6.254 4.149 19.998", "P 6.258 -0.027 20.004", "P 2.078 4.149 19.998", "In 2.076 2.062 21.482", "In 6.257 6.235 21.484", "In 2.075 6.233 21.489", "In 6.254 2.064 21.485", "P 4.163 2.055 22.955", "P -0.013 6.222 22.969", "P 4.168 6.244 22.957", "P -0.010 2.076 22.965", "In -0.013 -0.026 24.424", "In 4.164 4.149 24.427", "In 4.164 -0.027 24.456", "In -0.013 4.147 24.485", "P 2.060 -0.042 25.911", "P 6.223 4.135 25.934", "P 6.267 -0.020 25.912", "P 2.104 4.151 25.935", "In 2.127 2.043 27.396", "In 6.207 6.243 27.392", "In 2.123 6.241 27.434", "In 6.213 2.047 27.438", "As 4.148 1.824 29.039", "As -0.032 6.136 28.944", "As 4.184 6.447 29.039", "As 0.013 2.159 28.947", "In -0.012 -0.029 30.413", "In 4.167 4.136 30.292", "Be 4.164 -0.039 30.396", "Al -0.008 4.149 30.399", "As 2.269 -0.161 31.728", "As 6.321 4.034 31.824", "As 6.059 0.074 31.727", "As 2.015 4.237 31.826", "In 2.085 1.995 33.199", "In 6.251 6.275 33.199", "Al 2.100 6.258 33.247", "Al 6.239 2.010 33.240", "As 4.243 1.951 34.720", "As 0.076 6.145 34.693", "As 4.097 6.324 34.724", "As -0.094 2.128 34.691", "In -0.006 -0.040 36.161", "In 4.170 4.136 36.162", "Al 4.174 -0.038 36.185", "Al -0.008 4.135 36.144", "As 2.166 -0.129 37.645", "As 6.352 4.048 37.632", "As 6.177 0.057 37.650", "As 1.987 4.230 37.631", "In 2.076 2.054 39.100", "In 6.261 6.224 39.100", "Al 2.079 6.223 39.105", "Al 6.259 2.057 39.110", "As 4.254 1.966 40.574", "As 0.081 6.138 40.578", "As 4.082 6.317 40.573", "As -0.095 2.145 40.581", "In -0.008 -0.036 42.044", "In 4.168 4.142 42.045", "Al 4.168 -0.036 42.041", "Al -0.008 4.143 42.050", "As 2.169 -0.124 43.514", "As 6.345 4.054 43.516", "As 6.167 0.056 43.513", "As 1.992 4.232 43.518", "In 2.080 2.053 44.985", "In 6.256 6.233 44.985", "Al 2.080 6.232 44.986", "Al 6.256 2.054 44.984", "As 4.257 1.967 46.454", "As 0.080 6.145 46.454", "As 4.079 6.321 46.455", "As -0.098 2.143 46.453", "In -0.009 -0.032 47.927", "In 4.167 4.144 47.926", "Al 4.168 -0.032 47.923", "Al -0.009 4.144 47.921", "As 2.171 -0.120 49.393", "As 6.347 4.057 49.393", "As 6.165 0.056 49.393", "As 1.987 4.233 49.393", "In 2.079 2.057 50.866", "In 6.256 6.233 50.866", "Al 2.079 6.233 50.860", "Al 6.256 2.057 50.861", "As 4.259 1.978 52.332", "As 0.082 6.155 52.332", "As 4.076 6.313 52.332", "As -0.101 2.137 52.332", "In -0.010 -0.031 53.824", "In 4.167 4.145 53.824", "Al 4.167 -0.031 53.782", "Al -0.010 4.146 53.783", "As 2.189 -0.109 55.270", "As 6.365 4.068 55.271", "As 6.145 0.048 55.271", "As 1.968 4.224 55.271", "In 2.077 2.057 56.763", "In 6.255 6.234 56.763", "Al 2.078 6.234 56.719", "Al 6.254 2.058 56.719", "As 4.278 2.082 58.197", "As 0.102 6.259 58.197", "As 4.055 6.211 58.197", "As -0.123 2.034 58.197"]}, "run_times": ["r²SCAN relaxation in our DFT code, 23 runs (160 atoms): 196 to 838 s each on 16 vCPUs (AMD EPYC).", "search of the dopant's sites with the learned potential PET-MAD (160 atoms): 190 s on 16 vCPUs (AMD EPYC).", "r²SCAN single point in our DFT code, 12 runs (2 to 160 atoms): 5 to 109 s each on 16 vCPUs (AMD EPYC).", "r²SCAN single point in our DFT code, 17 runs (160 atoms): 187 to 642 s each on 32 vCPUs (AMD EPYC, Intel Xeon).", "HSE06 single point in our DFT code, 10 runs (160 atoms): 152 to 215 s each on 32 vCPUs (AMD EPYC).", "HSE06 single point in our DFT code, 2 runs (2 atoms): 9 to 10 s each on 16 vCPUs (AMD EPYC).", "r²SCAN relaxation in our DFT code, 4 runs (320 atoms): 171 to 337 s each on 32 vCPUs (AMD EPYC).", "r²SCAN single point in our DFT code, 4 runs (320 atoms): 372 to 1,157 s each on 60 vCPUs (AMD EPYC, Intel Xeon).", "r²SCAN band edges of a bulk crystal in our DFT code, 4 runs (2 to 8 atoms): 5 to 17 s each on 16 vCPUs (AMD EPYC).", "HSE06 band edges of a bulk crystal in our DFT code, 2 runs (2 to 8 atoms): 9 to 32 s each on 16 vCPUs (AMD EPYC)."]}